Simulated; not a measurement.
{"formula": "Ba2AgSb", "space_group": "Fm-3m", "property": "point defect", "of": {"defect": "Ag vacancy"}, "method": {"name": "HSE06 supercell at one k-point, with the atoms held where r²SCAN+rVV10 left them after a search in PBEsol, and corrected for its size", "program": "VASP 6.6.1, with our DFT code for the band gap and the permittivities, and pydefect 0.10.1 for the correction"}, "notes": ["Charges from +3 to −1 were calculated, in a supercell of 48 atoms whose images lie 11.7 Å apart. There, at one mean-value k-point, away from Γ, VASP relaxed ten defect structures with PBEsol, and then, with r²SCAN+rVV10, the best at each charge that the defect held. A relaxation stops, often at its first step in the second functional, once it is predicted to gain under 4 meV more in the first or 8 meV in the second, and that gain is counted. One that runs out of steps may have up to 50 meV left. The size correction (after Kumagai and Oba) uses a static permittivity of 34.", "A shallow level's depth isn't the hybrid's own, since the model takes its mass and permittivity from the study in r²SCAN."], "caution": "Some of these results are doubtful; see the notes after them.", "values": {"host_band_gap_eV": 0.48, "stable_charges": [1, 0], "transition_levels": [{"charges": "+1/0", "above_valence_band_eV": 0.48, "below_conduction_band_eV": 0.0, "kind": "shallow donor"}]}, "structure": {"cell": {"a": 8.259}, "sites": [["Ba", "8c", 0.25, 0.25, 0.25], ["Ag", "4a", 0, 0, 0], ["Sb", "4b", 0.5, 0.5, 0.5]], "relaxed_in": "r²SCAN+rVV10", "starting_structure": "a calculated one from the Alexandria database"}, "ground_state": {"method": "r²SCAN+rVV10", "program": "our DFT code", "energy_above_hull_meV_per_atom": 48, "magnetic_order": "none"}, "notes_on_the_results": {"notes": ["VASP then ran HSE06 on two of the defect's structures and on the perfect cell, with the atoms held. Those are the states that were stable in r²SCAN or might become so, and the hybrid hasn't tested any other charge. The valence-band top is the perfect cell's highest level, moved by r²SCAN's step from its k-point to the true top, and the gap of 0.5 eV is HSE06's by our DFT code. These values leave out spin–orbit coupling, which hardly changes the ground state's gap.", "As the Fermi level rises through the gap, the defect's charge goes from +1 to 0. (+1/0) is shallow: no deeper state of its electron was found, and a hydrogen-like model with a calculated band mass of 0.18 free-electron masses binds it by under 0.01 eV. No negative state was found to be stable in the gap.", "Counting from the valence-band top, the study from r²SCAN+rVV10's energies, in the same gap, has (+1/0) shallow, under 0.01 eV from the conduction-band bottom by a hydrogen-like model.", "At a charge of +1, its 8 nearest Ba (at first 3.58 Å away) move about 0.1 Å outwards, and its 6 nearest Sb (at first 4.13 Å away) move about 0.05 Å inwards.", "In HSE06 some of the charge is in a band at a charge of 0, so that state is left out.", "These further numbers aren't settled. A state at a charge of 0 isn't counted, since some of the charge is in a band. If it is counted, then by HSE06's own states, at +1 and 0, (+1/0) lies 0.11 eV inside the conduction band. The energy of so spread an electron depends on the cell. At its one k-point, the perfect crystal's lowest empty level lies 0.27 eV above the conduction-band bottom, and the electron gains up to 0.08 eV by exchange with itself.", "The remaining notes are on the crystal's structure and ground state.", "In r²SCAN+rVV10, a gap as narrow as this crystal's is often half the real one, or less."], "on_the_method": {"known_error": "This sort of defect wasn't checked systematically, but donors' levels deeper than 0.1 eV were 0.3 eV from measured ones on average, and anion vacancies' 0.5 eV."}}, "run_times": {"this_property": ["Our DFT code, r²SCAN single point, 2 runs (4 atoms): 5 s (4×4×4 k-mesh) and 6 s (7×7×7 k-mesh) on 4 vCPUs (AMD EPYC).", "Our DFT code, r²SCAN single point with band energies, 4 runs (4 atoms, 6×6×6 k-mesh): from 5 s (bands at 7 k-points) to 8 s (bands at 49 k-points) on 4 vCPUs (AMD EPYC), summing to 26 s.", "Our DFT code, HSE06 single point with band energies (4 atoms, 5×5×5 k-mesh, bands at 5 k-points): 57 s on 16 vCPUs (AMD EPYC).", "Our DFT code, r²SCAN single point with band energies (4 atoms, 5×5×5 k-mesh, bands at 4 k-points): 5 s on 4 vCPUs (Intel Xeon).", "Our DFT code, r²SCAN DFPT Γ-point phonons, permittivity and Born charges with their ground state (4 atoms, 6×6×6 k-mesh, 9×9×9 k-mesh for the density and further k-points of its own for the field's response): 98 s on 4 vCPUs (Intel Xeon).", "pydefect, finite-size charge corrections, 10 runs: 2 to 3 s each on 4 vCPUs, summing to 23 s.", "Its runs, timed or not, include those on the perfect crystal, and the semilocal search for the defect's structures."]}}